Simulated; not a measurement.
{"formula": "Rb2InGaF6", "space_group": "R-3", "property": "band gap", "method": {"name": "HSE06, without phonons or spin–orbit coupling, but for the values that name the coupling", "program": "dft"}, "notes": ["Coordinates of k are in the reciprocal axes of the conventional cell."], "values": {"band_gap_eV": 4.58, "gap_type": "indirect", "valence_top_at": "zone-boundary point k = (0, 0.5, 1)", "conduction_bottom_at": "zone-boundary point k = (0, 0, 1.5)", "least_direct_gap_eV": 4.91, "least_direct_gap_at": "zone-boundary point k = (0, 0, 1.5)", "band_gap_with_spin_orbit_eV": 4.57}, "structure": {"cell": {"a": 6.402, "c": 15.028}, "sites": [["Rb", "6c", 0, 0, 0.2531], ["In", "3a", 0, 0, 0], ["Ga", "3b", 0, 0, 0.5], ["F", "18f", 0.0602, 0.4748, 0.2398]], "relaxed_in": "r²SCAN", "starting_structure": "a calculated one from the Alexandria database"}, "ground_state": {"method": "r²SCAN", "program": "dft", "energy_above_hull_meV_per_atom": 54, "band_gap_eV": 3.89, "magnetic_order": "none"}, "notes_on_the_results": {"notes": ["The gap with spin–orbit coupling is HSE06's, less the 0.01 eV that the coupling takes from the gap in r²SCAN on this structure."], "on_the_method": {"known_error": "In our tests on ten ionic halides to which it gave 4 to 6 eV, HSE06 was 1.1 to 2.6 eV narrower than the measured band gap."}}, "run_times": {"this_property": ["HSE06 single point with band energies (10 atoms, 3×3×3 k-mesh, bands at 4 k-points): 13 s on 16 vCPUs (Intel Xeon).", "r²SCAN+SOC single point with band energies (10 atoms, 4×4×4 k-mesh, with a search for the band edges over many further k-points): 12 s on 16 vCPUs (AMD EPYC).", "Together these used 6.7 vCPU-minutes.", "Of these, the runs added for a study of the band edges with spin–orbit coupling (methods run: r²SCAN+SOC) used 3.2 vCPU-minutes.", "A calculation may also rest on runs that weren't added for it."]}}